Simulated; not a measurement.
{"formula": "Ni2Pt6Ge", "space_group": "C2/m", "property": "relaxed structure and formation energy", "method": {"name": "r²SCAN", "program": "our DFT code", "known_error": "On magnetic metals in our tests, it missed measured formation enthalpies by 0.08 eV per atom and volumes by 2% on average. Its competing phases and elements may have used any of our builds. Put on one zero, their energies agreed within 0.13 meV per atom in nine of ten, but about one magnetic run in fifty ended in another state."}, "notes": ["A learned potential took the relaxation's first steps, and DFT finished it. No distortion of lower symmetry was looked for, except any that an order of spins or orbitals brings, so the crystal may be unstable against one.", "The values with spin–orbit coupling rest on a further run, with no atom moved and the spins started along c. All the others leave it out. In our tests on six compounds, our DFT code and VASP differed by 0.01 eV per atom on average in the coupling's effect on the formation energy.", "The hull is built from a list of measured and predicted phases of these elements, in the same method. Most of those were relaxed by a learned potential and then loosely by DFT, which in a few left the potential's cell as it was.", "In our tests the cohesive energies of 22 transition metals missed by 0.4 eV per atom on average, and a compound carries its elements' errors in proportion.", "The states at the Fermi level are averaged over about 0.1 eV.", "A label such as Pt1 counts that element's sites, in the structure's order.", "The formation energy is relative to ferromagnetic fcc Ni, fcc Pt and diamond Ge.", "Our list of phases has no other structure of this formula, so none was compared.", "r²SCAN can give a metal moments that are too large, or that the real one lacks, and can choose the wrong order."], "caution": "Some of these results are doubtful; see the notes after them.", "structure": {"cell": {"a": 8.559, "b": 3.88, "c": 8.037, "beta": 104.56}, "sites": [["Ni", "4i", 0.3148, 0, 0.7618], ["Pt", "4i", 0.0099, 0, 0.3153], ["Pt", "4i", 0.338, 0, 0.4465], ["Pt", "4i", 0.3442, 0, 0.0959], ["Ge", "2a", 0, 0, 0]], "relaxed_in": "r²SCAN", "before_relaxation": {"source": "a calculated one from the Alexandria database", "space_group": "C2/m", "cell": {"a": 8.573, "b": 3.916, "c": 8.091, "beta": 104.37}, "sites": [["Ni", "4i", 0.3164, 0, 0.7655], ["Pt", "4i", 0.0077, 0, 0.3183], ["Pt", "4i", 0.3366, 0, 0.4451], ["Pt", "4i", 0.3441, 0, 0.0987], ["Ge", "2a", 0, 0, 0]]}}, "values": {"formation_energy_eV_per_atom": -0.172, "energy_above_hull_meV_per_atom": 53, "cohesive_energy_eV_per_atom": 5.42, "band_gap_eV": 0.0, "states_at_fermi_level_per_eV_per_atom": 0.73, "unenhanced_sommerfeld_coefficient_mJ_per_K2_per_mol_of_atoms": 1.72, "density_g_per_cm3": 17.49, "volume_Å3_per_atom": 14.35, "magnetic_order": "ferromagnetic", "kind_of_order_is_decided_in_this_method": false, "net_moment_μB_per_formula_unit": 2.63, "formation_energy_with_spin_orbit_eV_per_atom": -0.154, "band_gap_with_spin_orbit_eV": 0.0, "states_at_fermi_level_with_spin_orbit_per_eV_per_atom": 0.73, "dimensions_of_bonding": 3, "is_polar": false, "nearest_neighbours_Å": {"Pt–Ge": 2.51, "Ni–Pt": 2.59}, "neighbours": {"Ni": "10 Pt at 2.59 to 2.85 Å and 2 Ge at 2.90 Å [cuboctahedron]", "Pt1": "1 Ge at 2.51 Å, 3 Ni (2 at 2.62 and 1 at 2.69 Å) and 8 Pt at 2.74 to 3.02 Å [cuboctahedron]", "Pt2": "3 Ni (1 at 2.59 and 2 at 2.68 Å) and 9 Pt at 2.69 to 2.83 Å [cuboctahedron]", "Pt3": "3 Ge (2 at 2.58 and 1 at 2.85 Å), 4 Ni (1 at 2.63, 2 at 2.78 and 1 at 2.85 Å) and 5 Pt (2 at 2.74, 2 at 2.76 and 1 at 2.83 Å) [cuboctahedron]", "Ge": "8 Pt (2 at 2.51, 4 at 2.58 and 2 at 2.85 Å) and 4 Ni at 2.90 Å [cuboctahedron]"}, "shortest_distances_of_other_pairs_Å": {"Ni–Ni": 3.88, "Ge–Ge": 3.88}, "lowest_mixture_of_other_formulas": [{"formula": "NiPt2", "space_group": "I4/mmm", "share_of_atoms": 0.667, "formation_energy_eV_per_atom": -0.125, "structure_is_from": "Alexandria"}, {"formula": "Pt2Ge", "space_group": "I4/mmm", "share_of_atoms": 0.333, "formation_energy_eV_per_atom": -0.428, "structure_is_by_analogy": true}], "energy_above_that_mixture_meV_per_atom": 53}, "notes_on_the_results": {"notes": ["The relaxed crystal is itself among the listed phases, one from Alexandria.", "The magnetic order is undecided, since the lowest states are too close to rank with confidence."]}, "run_times": {"relaxation_and_ground_state": ["The learned potential PET-OMat, first guess at the structure, which DFT may not use (9 atoms): 10 s on 4 vCPUs (AMD EPYC).", "Our DFT code, r²SCAN single point, 2 runs (9 atoms): 15 s (384 k-points, light settings) and 22 s (72 k-points, spin-polarised) on 4 vCPUs (AMD EPYC).", "Our DFT code, r²SCAN single point, 17 runs (spin-polarised): from 14 s (9 atoms, 384 k-points, light settings) to 95 s (36 atoms, 144 k-points, light settings) on 16 vCPUs (AMD EPYC), summing to 9.3 min.", "Our DFT code, r²SCAN relaxation, 3 runs (spin-polarised): from 19 s (9 atoms, 300 k-points, 5 steps) to 38 s (9 atoms, 784 k-points, 4 steps) on 16 vCPUs (AMD EPYC), summing to 88 s.", "Our DFT code, r²SCAN single point with band energies (9 atoms, 784 k-points, bands at 432 k-points, spin-polarised): 43 s on 16 vCPUs (AMD EPYC).", "Our DFT code, r²SCAN single point with density of states (9 atoms, 192 k-points, 1,536-point k-mesh for the density of states, spin-polarised): 46 s on 16 vCPUs (Intel Xeon).", "Our DFT code, r²SCAN+SOC single point with density of states (9 atoms, 192 k-points, 1,536-point k-mesh for the density of states): 97 s on 16 vCPUs (AMD EPYC).", "Together these used 3.7 vCPU-hours."]}}